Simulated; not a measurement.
{"formula": "Ba2Ni2Sb2N", "space_group": "C2/m", "property": "Bader charges", "method": {"name": "r²SCAN, with Bader's analysis of the density", "program": "our DFT code", "known_error": "In our tests on over 100 crystals, our DFT code's and VASP's mean charges of an element differed by 0.01 e in the median, and by about 0.3 e at most, in perchlorates, where our DFT code's match a calculation with all the electrons."}, "notes": ["A Bader charge is not an oxidation state: in a salt it's usually smaller, and in an alloy it also counts how the atoms share the space.", "Our own script averages the atoms' charges, and gives any maximum of the density on a bond between two like atoms of a non-metal or metalloid to those atoms.", "Electrons between the atoms, as in an electride, count as an atom's unless the density has a maximum there.", "The values leave out spin–orbit coupling."], "caution": "The crystal's structure or ground state is in some doubt; see the notes after the results.", "values": {"mean_charges_e": {"Ba": 1.3, "Ni": -0.04, "Sb": -0.6, "N": -1.33}, "mean_basin_volumes_Å3": {"Ba": 27.5, "Ni": 15.9, "Sb": 34.0, "N": 14.1}}, "structure": {"cell": {"a": 12.956, "b": 4.25, "c": 7.693, "beta": 127.15}, "sites": [["Ba", "4i", 0.4473, 0, 0.1881], ["Ni", "4i", 0.1587, 0, 0.2446], ["Sb", "4i", 0.2022, 0, 0.6193], ["N", "2a", 0, 0, 0]], "relaxed_in": "r²SCAN", "starting_structure": "a calculated one from the Alexandria database"}, "ground_state": {"method": "r²SCAN", "program": "our DFT code", "energy_above_hull_meV_per_atom": 9, "magnetic_order": "ferromagnetic", "kind_of_order_is_decided_in_this_method": false}, "notes_on_the_results": {"notes": ["The remaining notes are on the crystal's structure and ground state.", "The magnetic order is undecided, since the lowest states are too close to rank with confidence. DFT often gives a metal weak moments that the real one lacks, so this one's may not be real."]}, "run_times": {"this_property": ["Our DFT code, r²SCAN single point with Bader charges (7 atoms, 540 k-points, spin-polarised): 52 s on 16 vCPUs (AMD EPYC)."]}}